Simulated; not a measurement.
{"formula": "Ca2Au3Zn", "space_group": "Cm", "property": "orbital make-up of the electronic states", "method": {"name": "r²SCAN, with Löwdin's projections of the states", "program": "our DFT code", "known_error": "In our tests on 61 crystals, our DFT code and VASP agreed within 0.05 eV on a centre and 1 point on a share nine times in ten, but another choice of orbitals often changes a share by 10 to 60% of itself, and typically moves a centre by 0.1 eV, or by 0.3 for an early metal's d and 0.7 for a metal's p."}, "notes": ["Our DFT code projects the states on free atoms' orbitals, made orthogonal by Löwdin's method, and our own script averages over energy, so counts and shares are approximate.", "A shell's centre is the mean energy of the middle 80% of its filled states, over all its element's atoms, and its marks are the means around their 10% and 90% points. Its count includes its share of the bonds, so a formally empty shell has one too.", "In our tests against measurement (in arXiv:1505.05245 and arXiv:2007.11150), r²SCAN put the d states of Zn and Cd 1.6 to 3.2 eV too high.", "Energies are from the Fermi level, and states are counted down to −12 eV, or −17 for Zn 3d. A shell may have gaps between its marks, so its centre is a mean and needn't be a level. Weight in a distant band can pull a mark far out, and the centre too.", "Densities of states are of both spins, and are converged to about 5%, except beside narrow peaks and in dips. Those at the Fermi level are averaged over about 0.1 eV, so beside a steep edge they take in its tail.", "The empty d shell of Ca is projected on for the shares, and not for the counts.", "The d shell of Ca is wide enough to take in part of the neighbours' states, so its weight at the Fermi level can be too high.", "These states are calculated without spin–orbit coupling, which would split Au 5d."], "caution": "Some of these results are doubtful; see the notes after them.", "structure": {"cell": {"a": 10.756, "b": 4.544, "c": 7.164, "beta": 131.94}, "sites": [["Ca", "2a", 0, 0, 0], ["Ca", "2a", 0.093, 0, 0.587], ["Au", "2a", 0.3681, 0, 0.16], ["Au", "2a", 0.4095, 0, 0.6237], ["Au", "2a", 0.7063, 0, 0.4038], ["Zn", "2a", 0.7169, 0, 0.0356]], "relaxed_in": "r²SCAN", "starting_structure": "a calculated one from the Open Quantum Materials Database"}, "values": {"filled_shells": {"Au 5d": {"electrons_per_atom": 9.8, "centre_eV": -4.75, "lower_mark_eV": -5.9, "upper_mark_eV": -3.5}, "Zn 3d": {"electrons_per_atom": 10.0, "centre_eV": -7.61, "lower_mark_eV": -7.7, "upper_mark_eV": -7.0}}, "states_at_the_fermi_level_per_eV_per_atom": 0.41, "mean_states_per_eV_per_atom_in_ranges_from_the_fermi_level": {"−1.5 to 0 eV": 0.28, "−0.3 to 0 eV": 0.36, "0 to 0.3 eV": 0.52, "0 to 1.5 eV": 0.51}, "shares_at_the_fermi_level_percent": {"Ca 3d": 30, "Au 5d": 6, "the rest": 64}, "states_at_the_fermi_level_per_eV_per_atom_of_its_element": {"Ca 3d": 0.36, "Au 5d": 0.047, "Zn 3d": 0.005}}, "ground_state": {"method": "r²SCAN", "program": "our DFT code", "energy_above_hull_meV_per_atom": 0, "magnetic_order": "none"}, "notes_on_the_results": {"notes": ["Within 1.5 eV of the Fermi level the density of states, per eV and atom and averaged over about 0.1 eV, is highest (0.60) at +0.85 eV. Within 1.5 eV of the Fermi level it is lowest (0.22) at −1.00 eV.", "The rest of the states lies in shells that aren't named, such as most elements' outer s, or in no orbital, as between the atoms. At the Fermi level it is so large that the named shells are a poor description. Most metals' empty p shells aren't projected on, so their neighbours' counts and shares take in part of that weight."]}, "run_times": {"this_property": ["Our DFT code, r²SCAN single point with density of states, 2 runs (6 atoms, 9×9×9 k-mesh, 17×17×17 k-mesh for the density of states): 76 to 86 s each on 16 vCPUs (AMD EPYC).", "Of these, the runs added for the analysis of the shells (methods run: r²SCAN) used 20 vCPU-minutes.", "Of these, the runs added for the analysis of the Fermi level (methods run: r²SCAN) used 23 vCPU-minutes.", "A calculation may also rest on runs that weren't added for it."]}}